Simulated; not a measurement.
{"formula": "Mg4Ni5Bi4", "space_group": "R3m", "property": "optical response and colour of a metal", "method": {"name": "r²SCAN", "program": "dft", "known_error": "In our tests on 21 metals, its reflectance near 633 nm missed the measured one by 4 percentage points in the median, but by 19 to 28 in copper, TiN and AuAl₂, and in an earlier test by 38 in VN."}, "notes": ["The spectrum is that of independent particles, without local fields or spin–orbit coupling. The free electrons' damping isn't calculated, but taken as 0.1 eV. The transitions between bands are smeared by 0.1 eV, and their lifetimes, which would smooth peaks and dips, are left out.", "A reflectance is a flat surface's at normal incidence, and the colour is that of its mirror reflection in daylight. They and ε are means over polarisations. The film is free-standing and has that mean ε, and the sunlight is AM1.5G. The sphere is far smaller than the wavelength, and a value for a range is a mean over photon energy. The dip is the lowest clear local minimum from 390 to 750 nm, and its place is only rough.", "The lowest plasmon is taken as the first energy at which ε₁ rises through zero with an ε₂ under 2, or under 5 if that zero is sharp. The strongest peak of energy loss can lie far higher. Over 8 eV ε₁ often grazes zero, so the plasmon can be many eV wide, and another zero could have counted. Its energy hasn't been tested against measurement."], "structure": {"cell": {"a": 4.411, "c": 42.932}, "sites": [["Mg", "3a", 0, 0, 0], ["Mg", "3a", 0, 0, 0.2458], ["Mg", "3a", 0, 0, 0.4971], ["Mg", "3a", 0, 0, 0.7479], ["Ni", "3a", 0, 0, 0.0607], ["Ni", "3a", 0, 0, 0.3095], ["Ni", "3a", 0, 0, 0.5624], ["Ni", "3a", 0, 0, 0.8099], ["Ni", "3a", 0, 0, 0.9343], ["Bi", "3a", 0, 0, 0.123], ["Bi", "3a", 0, 0, 0.3733], ["Bi", "3a", 0, 0, 0.6245], ["Bi", "3a", 0, 0, 0.8715]], "relaxed_in": "r²SCAN", "starting_structure": "a calculated one from the Open Quantum Materials Database"}, "values": {"unscreened_plasma_energy_of_free_electrons_eV": 4.01, "least_unscreened_plasma_energy_over_polarisations_eV": 3.14, "polarisation_of_plasmon_and_onset": "across c", "lowest_plasmon_eV": 14.3, "interband_onset_eV": null, "reflectance_percent": {"450 nm": 52, "550 nm": 42, "633 nm": 36, "650 nm": 37}, "permittivity_at_633_nm": {"ε1": 4.9, "ε2": 9.8}, "dip_in_reflectance": {"wavelength_nm": 620, "reflectance_percent": 36}, "interband_ε2": {"0.5 eV": 56, "0.75 eV": 34, "1 eV": 18, "1.25 eV": 11, "1.5 eV": 9.9, "2 eV": 9.6, "3 eV": 14, "5 eV": 14}, "colour_CIELAB": {"L*": 71, "a*": -3, "b*": -10, "C*": 11}, "sunlight_absorbed_by_an_opaque_piece_percent": 46, "daylight_through_a_10_nm_film_percent": 32, "width_of_hyperbolic_range_eV": 0.0, "absorption_of_a_small_sphere_in_water_um2_per_um3": {"400 to 700 nm": 14, "700 to 1350 nm": 10}, "mean_interband_ε2_from_800_to_2500_nm": 23}, "ground_state": {"method": "r²SCAN", "program": "dft", "energy_above_hull_meV_per_atom": 54, "magnetic_order": "none"}, "notes_on_the_results": {"notes": ["The free electrons' plasma energy is 4.01 eV (4.4 across c and 3.1 along c). The plasmon is given for light polarised across c, where the crystal conducts best. That polarisation's ε₁ first rises through zero at 1.58 eV, but with an ε₂ of 11 that is too damped to count as a plasmon. The lowest zero that is sharp, or has little loss, is the plasmon at 14.30 eV.", "Up to 8 eV, the mean ε₂ of the transitions between bands has local peaks of 19 at 2.6 eV and 14 at 5.0 eV. For light polarised across c, the ε₂ of the transitions between bands is already over 1 at 0.3 eV, the lowest energy that is looked at, so no onset is given. A clear window, in which it stays under 1 just above the plasmon, is looked for only where the plasmon lies under 5 eV.", "At 633 nm, depending on the polarisation, it reflects 37% across c and 34% along c, a contrast of 3 points.", "Between 0.5 and 5 eV, a small sphere of it in water absorbs with its most prominent peak at 1.51 eV, where its cross-section for each volume is 15 μm² per μm³ and ε is −2.4 + 9.0i for the polarisation that absorbs most. By 5 eV that cross-section has risen further, to 36. The sphere's plasmon needs ε₁ near −3.5 and a small ε₂.", "From 4.86 eV to 5.02 eV, ε₁ is negative for one polarisation and positive for another, and that is the widest of several such stretches. But to count as hyperbolic it has to be larger in size than ε₂ in both, and no such range is 0.05 eV wide. Within that stretch it comes nearest at 4.95 eV, where ε is 1.4 + 14i across c and −1.3 + 14i along c."]}, "run_times": {"this_property": ["r²SCAN single point with independent-particle optics (13 atoms, 256 k-points, 193 bands, k·p interpolation between the k-points): 3.6 min on 4 vCPUs (Intel Xeon)."]}}